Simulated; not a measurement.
{"formula": "CaAu2Sn", "space_group": "P6_3/mmc", "property": "optical response and colour of a metal", "method": {"name": "r²SCAN", "program": "dft", "known_error": "In our tests on 21 metals, its reflectance near 633 nm missed the measured one by 4 percentage points in the median, but by 19 to 28 in copper, TiN and AuAl₂, and in an earlier test by 38 in VN."}, "notes": ["The spectrum is that of independent particles, without local fields or spin–orbit coupling. The free electrons' damping isn't calculated, but taken as 0.1 eV. The transitions between bands are smeared by 0.1 eV, and their lifetimes, which would smooth peaks and dips, are left out.", "A reflectance is a flat surface's at normal incidence, and the colour is that of its mirror reflection in daylight. They and ε are means over polarisations. The film is free-standing and has that mean ε, and the sunlight is AM1.5G. The sphere is far smaller than the wavelength, and a value for a range is a mean over photon energy.", "r²SCAN puts the filled d bands of Au too high, so any transitions from them begin too low, in a true metal by some tenths of an eV.", "The lowest plasmon is taken as the first energy at which ε₁ rises through zero with an ε₂ under 2, or under 5 if that zero is sharp. The strongest peak of energy loss can lie far higher. Over 8 eV ε₁ often grazes zero, so the plasmon can be many eV wide, and another zero could have counted. Its energy hasn't been tested against measurement."], "caution": "The crystal's structure or ground state is in some doubt; see the notes after the results.", "structure": {"cell": {"a": 4.731, "c": 9.275}, "sites": [["Ca", "2c", "1/3", "2/3", 0.25], ["Au", "4f", "1/3", "2/3", 0.594], ["Sn", "2a", 0, 0, 0]], "relaxed_in": "r²SCAN", "starting_structure": "a calculated one from the Alexandria database"}, "values": {"unscreened_plasma_energy_of_free_electrons_eV": 5.23, "least_unscreened_plasma_energy_over_polarisations_eV": 4.2, "polarisation_of_plasmon_and_onset": "across c", "lowest_plasmon_eV": 11.6, "interband_onset_eV": null, "reflectance_percent": {"450 nm": 47, "550 nm": 52, "633 nm": 65, "650 nm": 68}, "permittivity_at_633_nm": {"ε1": -7.9, "ε2": 6.9}, "interband_ε2": {"0.5 eV": 91, "0.75 eV": 68, "1 eV": 48, "1.25 eV": 25, "1.5 eV": 11, "2 eV": 6.6, "3 eV": 8.4, "5 eV": 5.6}, "plasmonic_quality_−ε1/ε2_at_633_nm": 1.1, "colour_CIELAB": {"L*": 78, "a*": 5, "b*": 6, "C*": 8}, "sunlight_absorbed_by_an_opaque_piece_percent": 31, "daylight_through_a_10_nm_film_percent": 43, "width_of_hyperbolic_range_eV": 0.0, "absorption_of_a_small_sphere_in_water_um2_per_um3": {"400 to 700 nm": 26, "700 to 1350 nm": 4.2}, "mean_interband_ε2_from_800_to_2500_nm": 47}, "ground_state": {"method": "r²SCAN", "program": "dft", "energy_above_hull_meV_per_atom": 20, "magnetic_order": "none"}, "notes_on_the_results": {"notes": ["The free electrons' plasma energy is 5.23 eV (5.7 across c and 4.2 along c). The plasmon is given for light polarised across c, where the crystal conducts best. With the transitions between bands, the lowest plasmon lies at 11.60 eV, where that polarisation's ε₁ rises through zero and ε₂, with the free electrons' part, is 0.98.", "Up to 8 eV, the mean ε₂ of the transitions between bands has a local peak of 9.7 at 2.5 eV. For light polarised across c, the ε₂ of the transitions between bands is already over 1 at 0.3 eV, the lowest energy that is looked at, so no onset is given. A clear window, in which it stays under 1 just above the plasmon, is looked for only where the plasmon lies under 5 eV.", "At 633 nm, by axis, ε is −11 + 6.4i across c and −1.1 + 8.0i along c. Depending on the polarisation, it reflects 77% across c and 42% along c, a contrast of 35 points.", "The absorption of a small sphere of it in water has no strong, clear peak between 0.5 and 5 eV, but rises to 86 μm² per μm³ by 5 eV. The sphere's plasmon needs ε₁ near −3.5 and a small ε₂.", "From 3.53 eV to 4.57 eV, ε₁ is negative for one polarisation and positive for another, and that is the widest of several such stretches. But to count as hyperbolic it has to be larger in size than ε₂ in both, and no such range is 0.05 eV wide. Within that stretch it comes nearest at 3.92 eV, where ε is −2.2 + 5.9i across c and 1.2 + 6.2i along c.", "The remaining notes are on the crystal's structure and ground state.", "Learned potentials relaxed some other structures of this formula and put them higher, and DFT didn't calculate them, so one may still be lower."]}, "run_times": {"this_property": ["r²SCAN single point with independent-particle optics (8 atoms, 405 k-points, 125 bands, k·p interpolation between the k-points): 64 s on 4 vCPUs (AMD EPYC)."]}}